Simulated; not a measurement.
{"formula": "TlGeClF6", "space_group": "P1", "property": "relaxed structure and formation energy", "method": {"name": "r²SCAN", "program": "our DFT code", "known_error": "On oxides and halides in our tests, it missed measured formation enthalpies by 0.07 eV per atom and volumes by 1% on average. Its competing phases and elements may have used any of our builds. Put on one zero, their energies agreed within 0.13 meV per atom in nine of ten, but about one magnetic run in fifty ended in another state."}, "notes": ["A learned potential took the relaxation's first steps, and DFT finished it. No distortion of lower symmetry was looked for, except any that an order of spins or orbitals brings, so the crystal may be unstable against one.", "The values with spin–orbit coupling rest on a further run, with no atom moved. All the others leave it out. In our tests on six compounds, our DFT code and VASP differed by 0.01 eV per atom on average in the coupling's effect on the formation energy.", "The hull is built from a list of measured and predicted phases of these elements, in the same method. Most of those were relaxed by a learned potential and then loosely by DFT, which in a few left the potential's cell as it was.", "Without spin–orbit coupling, which lowers free atoms of Tl, Pb, Bi and Po, the cohesive energy is too high.", "A label such as F1 counts that element's sites, in the structure's order.", "Our list of phases has no other structure of this formula, so none was compared.", "The gap of a halide in r²SCAN is typically 25 to 35% too narrow, by our tests."], "values": {"formation_energy_eV_per_atom": -2.132, "energy_above_hull_meV_per_atom": 33, "cohesive_energy_eV_per_atom": 3.52, "band_gap_eV": 1.79, "gap_is_direct": false, "least_direct_gap_eV": 1.86, "density_g_per_cm3": 5.37, "volume_Å3_per_atom": 14.66, "magnetic_order": "none", "formation_energy_with_spin_orbit_eV_per_atom": -2.118, "band_gap_with_spin_orbit_eV": 1.8, "least_direct_gap_with_spin_orbit_eV": 1.88, "dimensions_of_bonding": 3, "is_polar": true, "nearest_neighbours_Å": {"Ge–F": 1.72, "Tl–F": 2.25, "Tl–Cl": 2.5}, "neighbours": {"Tl": "5 F at 2.25 to 2.42 Å and 2 Cl at 2.50 and 2.64 Å", "Ge": "6 F at 1.72 to 1.85 Å [GeF₆ octahedron, angles 81 to 96°]", "Cl": "2 Tl at 2.50 and 2.64 Å (128° apart)", "F1, F2, F3, F5 and F6": "1 Ge at 1.80 to 1.85 Å and 1 Tl at 2.25 to 2.42 Å (Ge–F–Tl 104 to 151°)", "F4": "1 Ge at 1.72 Å"}, "shortest_distances_of_other_pairs_Å": {"Tl–Ge": 3.28}, "lowest_mixture_of_other_formulas": [{"formula": "TlGeF7", "space_group": "P2_1/c", "share_of_atoms": 0.667, "formation_energy_eV_per_atom": -2.35, "structure_is_by_analogy": true}, {"formula": "GeF4", "space_group": "Cmce", "share_of_atoms": 0.185, "formation_energy_eV_per_atom": -2.532, "structure_is_from": "our own calculations"}, {"formula": "TlCl3", "space_group": "C2/m", "share_of_atoms": 0.148, "formation_energy_eV_per_atom": -0.877, "structure_is_from": "the Materials Project"}], "energy_above_that_mixture_meV_per_atom": 33}, "structure": {"cell": {"a": 4.621, "b": 5.337, "c": 5.489, "alpha": 96.98, "beta": 91.41, "gamma": 100.44}, "sites": [["Tl", "1a", 0, 0, 0], ["Ge", "1a", 0.9408, 0.4378, 0.6412], ["Cl", "1a", 0.4743, 0.9301, 0.1848], ["F", "1a", 0.072, 0.3007, 0.3584], ["F", "1a", 0.1564, 0.7558, 0.6438], ["F", "1a", 0.2339, 0.3364, 0.8161], ["F", "1a", 0.6446, 0.5166, 0.491], ["F", "1a", 0.737, 0.1202, 0.6999], ["F", "1a", 0.8311, 0.5661, 0.9473]], "relaxed_in": "r²SCAN", "before_relaxation": {"source": "a calculated one from the Alexandria database", "space_group": "P1", "cell": {"a": 4.719, "b": 5.486, "c": 5.589, "alpha": 97.22, "beta": 92.24, "gamma": 99.54}, "sites": [["Tl", "1a", 0, 0, 0], ["Ge", "1a", 0.9297, 0.4376, 0.6448], ["Cl", "1a", 0.4666, 0.9318, 0.1856], ["F", "1a", 0.0578, 0.2891, 0.3673], ["F", "1a", 0.1428, 0.7477, 0.6404], ["F", "1a", 0.2219, 0.3395, 0.8253], ["F", "1a", 0.6322, 0.5084, 0.4899], ["F", "1a", 0.7284, 0.126, 0.7124], ["F", "1a", 0.8216, 0.577, 0.9475]]}}, "notes_on_the_results": {"notes": ["Through its 2 Cl and 5 F, Tl shares edges with 2 Ge, and corners with 2 Tl and 1 Ge. Through its 6 F, Ge shares edges with 2 Tl, and a corner with 1 Tl.", "The formation energy is relative to hcp Tl, diamond Ge, Cl₂ molecules and F₂ molecules.", "The GeF₄ in the mixture lies 4 meV per atom below a measured form, which is in space group I-43m (COD 1530188).", "No moments survive from a start with parallel spins.", "The band gap is indirect, from a point near k = (0.4, −0.43, 0.15) to Γ. The least direct gap lies at Γ. Here k is in the reciprocal axes of the conventional cell."]}, "run_times": {"relaxation_and_ground_state": ["The learned potential PET-MAD, first guess at the structure, which DFT may not use (9 atoms): 11 s on 4 vCPUs (AMD EPYC).", "Our DFT code, r²SCAN single point, 2 runs (9 atoms): 8 s (48 k-points) and 21 s (80 k-points, spin-polarised) on 4 vCPUs (Intel Xeon).", "Our DFT code, r²SCAN single point (9 atoms, 320 k-points): 15 s on 16 vCPUs (Intel Xeon).", "Our DFT code, r²SCAN relaxation (9 atoms, 80 k-points, 8 steps): 14 s on 16 vCPUs (Intel Xeon).", "Our DFT code, r²SCAN single point with band energies (9 atoms, 80 k-points, bands at 245 k-points): 9 s on 16 vCPUs (AMD EPYC).", "Our DFT code, r²SCAN single point with band energies (9 atoms, 80 k-points, bands at 22 k-points): 15 s on 4 vCPUs (Intel Xeon).", "Our DFT code, r²SCAN+SOC single point with band energies (9 atoms, 48 k-points, bands at 14 k-points): 6 s on 16 vCPUs (Intel Xeon).", "Together these used 15 vCPU-minutes."]}}